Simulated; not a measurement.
{"formula": "TiPtSn", "space_group": "F-43m", "property": "relaxed structure and ground state", "method": {"name": "rev-vdW-DF2", "program": "VASP 6.6.1", "in_general": "The crystal is relaxed with density functional theory in VASP, a plane-wave PAW code, using rev-vdW-DF2, a nonlocal van der Waals functional, with spin. DFT starts from a learned potential's guess (PET-MAD or PET-OMat) where that lies near the starting structure, and from the starting structure too where the guess goes far. A few collinear magnetic orders are tried wherever a moment survives, and the relaxation keeps the starting symmetry unless such an order lowers it. All this is at 0 K, for perfectly ordered crystals, without zero-point energy, spin–orbit coupling or a Hubbard U. VASP gives the energies, forces and stresses, and our own optimiser moves the atoms and the cell, with the stress corrected for the finite cutoff."}, "structure": {"cell": {"a": 6.194}, "sites": [["Ti", "4a", 0, 0, 0], ["Pt", "4c", 0.25, 0.25, 0.25], ["Sn", "4b", 0.5, 0.5, 0.5]], "relaxed_in": "rev-vdW-DF2", "starting_structure": "a measured one from the Crystallography Open Database", "before_relaxation": {"space_group": "F-43m", "cell": {"a": 6.16}, "sites": [["Ti", "4a", 0, 0, 0], ["Pt", "4c", 0.25, 0.25, 0.25], ["Sn", "4b", 0.5, 0.5, 0.5]]}}, "values": {"volume_Å3_per_atom": 19.81, "density_g_per_cm3": 10.11, "formation_energy_eV_per_atom": -0.82, "band_gap_eV": 0.8, "least_direct_gap_eV": 1.48, "magnetic_order": "none"}, "measured": ["Measured at an unlisted temperature: a = 6.160 Å (Palstra et al., Journal of Magnetism and Magnetic Materials 67, 331, 1987; COD 1522660). The relaxed volume is 1.7% larger."], "notes_on_the_results": {"notes": ["Relaxed TiPtSn: space group F-43m, 3 atoms in the primitive cell, 19.81 Å³ per atom, 10.11 g/cm³", "Neighbours: Ti has 4 Pt at 2.68 Å and 6 Sn at 3.10 Å. Pt has 4 Sn at 2.68 Å and 4 Ti at 2.68 Å. Sn has 4 Pt at 2.68 Å and 6 Ti at 3.10 Å.", "Formation energy: −0.820 eV per atom, from ω-Ti (space group P6/mmm; rev-vdW-DF2 puts this form 11 meV per atom lower than hcp Ti), fcc Pt (space group Fm-3m) and grey Sn (space group Fd-3m).", "Magnetism: no moments survive from a start with parallel spins.", "Band gap (rev-vdW-DF2): 0.80 eV, indirect, from Γ to X. The least direct gap is 1.48 eV, at a point near k = (0.29, 0.29, 0). Here k is in the reciprocal axes of the conventional cell."]}, "run_times": {"this_calculation": ["VASP, rev-vdW-DF2 single point, 3 runs (3 atoms): from 23 s (7×7×7 k-mesh) to 2.2 min (5×5×5 k-mesh, spin-polarised, light settings) on 16 vCPUs, summing to 3.1 min.", "The learned potential PET-OMat, finite-difference Hessian to precondition DFT's relaxation (3 atoms): 13 s on 4 vCPUs (AMD EPYC).", "VASP, rev-vdW-DF2 relaxation (3 atoms, 6×6×6 k-mesh, 3 steps): 50 s on 16 vCPUs (AMD EPYC).", "VASP, rev-vdW-DF2 single point with band energies (3 atoms, 7×7×7 k-mesh, bands at 96 k-points): 44 s on 16 vCPUs (AMD EPYC).", "Together these used 76 vCPU-minutes."]}}